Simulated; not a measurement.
{"subject": "A step of wet etching: the Si–H bond of Si(AsH₂)(SiH₃)(OH)–H, attacked in water by water, with 3 further water molecules", "context": "The cluster is a free molecule that stands for one site of silicon with arsenic, with no lattice to hold it. The etchant is met in rinses and every aqueous bath. Clusters and etchants are crossed systematically, so this needn't be a workable etch, and one step's rate isn't a film's etch rate.", "cluster_smiles": "O[Si:1]([SiH3])([AsH2])[H:2]", "etchant_smiles": "[OH2:3]", "numbered_atoms": "1 is the centre, 2 leaves it, and 3 or an atom like it attacks. Protons on N, O, S and halogens are free to move, so the names are of the starting forms.", "total_charge": 0, "method": {"search": "A learned potential (OrbMol-v2), with a correction for the solvent that we fitted to DFT, searched at random for the complexes, intermediates and saddles, with protons passing directly or by way of the other molecules. It kept only paths on which the named etchant breaks the named bond, though a water may bind the centre too, and which leave the cluster's other bonds whole. So an attack by another of the molecules, on another bond or on a capping group may be faster. Most of that search ran on a quicker network that we taught to copy the potential, which then refined the lowest. All structures are closed shells, so no path by way of radicals, or of the solid's own electrons and holes, was searched.", "structures_and_vibrations": "B3LYP-D4 in PySCF, in a C-PCM continuum of water with SMD's radii (but at least 2 Å for metals), then converged the lowest candidates, followed each saddle downhill to both its ends by relaxations in short steps, and gave the vibrations, by differences of its forces. Its basis is def2-SVP on H to F, and def2-TZVP on heavier atoms without the main groups' f functions, with diffuse functions on N, chalcogens and halogens. Every structure, vibration and energy here is from DFT or beyond. ", "energies": "Final energies are single points by PySCF, in the def2-TZVPD basis with density fitting, in SMD's continuum of water at 25 °C, with SMD18's radii for Br and I and at least 2 Å for each metal. Elements past Kr have def2's scalar-relativistic core potentials, and there is no other relativity, no spin–orbit coupling and no counterpoise correction. The second continuum is C-PCM, with 1.2 times the van der Waals radii (1.32 Å for H, and at least 2.4 Å for metals) and no surface tensions. The values in a vacuum are on the same structures. There most ions with two or more negative charges don't bind their last electrons, which only the basis holds in. CCSD(T) is a composite estimate of its basis limit in a vacuum, with ωB97M-V's solvation energy added: Hartree–Fock in quadruple zeta, MP2's correlation extrapolated from triple and quadruple zeta (both by PySCF), and Psi4's DLPNO-CCSD(T) less its local MP2 in triple zeta, with its normal cut-offs, but for a tight one on pairs and looser ones on triples. The bases are jun-cc-pV(n+d)Z for H, B to F and Al to Cl, cc-pwCVnZ for the d block, and aug-cc-pwCVnZ less its highest diffuse shell for the heavier p block, with core potentials from Cu on. The d block's outer cores and the heavier p block's d shells are correlated, and other cores are frozen. On 14 small reactions of ours, the local approximation was 0.014 eV (0.6% of their mean size) from canonical CCSD(T) on average, and at most 0.04 eV (3%), and bound every complex a little too weakly.", "charges_and_bond_orders": "Charges, Wiberg's bond orders (both in intrinsic atomic orbitals) and frontier levels are ωB97M-V's in SMD. Atoms are numbered by their lines in that point's own structure, and angles are in degrees.", "free_energies": "A free energy adds to each method's energy the zero-point and thermal terms of a rigid rotor and harmonic oscillator, with Grimme's free-rotor entropy for soft modes, at 1 mol/L. Each state is the lowest arrangement that was found for it, with no symmetry number or entropy of conformers, so values are for one bond. Changes of conformer and of hydrogen bonds, the moves of protons away from an intermediate's centre or within the reactants' and products' complexes, and a metal's uptake of water are all taken to be fast.", "barriers_and_rates": "The barrier is the largest rise in free energy along the path, from the separate reactants, their complex, or any intermediate that is reached before that rise's top. B3LYP-D4, with estimated thermal terms, judges which minima off the path are so reached. But where such a minimum seemed deep enough to raise the barrier, and its way in lay within about 30 kJ/mol of that top, ωB97M-V at 25 °C settles it for all methods. Every method's barrier is along the path that is lowest by ωB97M-V, which needn't be its own lowest. Rates are Eyring's, with no tunnelling or recrossing. The continuum is that of pure water at 25 °C at every temperature, which is a rough stand-in for a hot or concentrated bath, and its own entropy is counted in the energy. Bringing molecules together costs a gas's entropy here, so a barrier from the separate reactants probably grows too fast with temperature, by roughly 15 kJ/mol in 100 K, and these rates give no reliable activation energy."}, "known_errors": "These calculations missed their check against measurements, in every method. On 31 measured rates of molecules in water, ωB97M-V's barriers are 13 kJ/mol (17%) off on average, which is over a hundredfold in rate. It orders 49 of 53 clearly different pairs of molecules' rates rightly, but its differences are about as far off as the measured ones are large. Against 19 etch rates of Si, Ge and their compounds, each taken as one site's barrier, it's 27 kJ/mol (30%) off, and orders only 16 of 21 clear pairs rightly, so it doesn't predict selectivities. Its 22 activation energies are 30 kJ/mol (51%) too low on average. No molecule tested an oxidation, fluoride's attack on Si, or any bond of Si or Ge but Si–O, and nothing tested HfO₂, ZrO₂, a low-k film or any III–V compound but AlN. For Si–Si and Si–H bonds, ωB97M-V's barriers are 4 kJ/mol (5%) off on average against five etch rates of silicon, in baths with no oxidant. In our own tests, three new searches in place of the one, with an earlier and less thorough way of following them up, moved 102 barriers by 4 kJ/mol (6%) on average, 13 of them by over 10, and by at most 26. Converging and vibrating the structures again in a triple-zeta basis on every atom moved 21 smaller cases' barriers by 1.2 kJ/mol (1.4%) on average, and by at most 4. The forces leave out the grid's response. Adding it, on a finer grid, moved 34 structures' free energies by 0.3 kJ/mol on average (0.4% of a typical barrier), and by at most 3.", "separate_reactants": {"about": "The zero of every level is the cluster alone at 1 mol/L, and the etchant together with its waters at 13.8 mol/L, which is pure water's 55.3 shared among such clusters, each in the continuum.", "cluster": {"centre": "Si2", "centre's_charge": 0.81, "centre's_neighbours": [{"atoms": "Si2–H6", "group": "H, which leaves", "length_ang": 1.491, "bond_order": 0.89, "charge": -0.17}, {"atoms": "Si2–O1", "group": "OH", "length_ang": 1.672, "bond_order": 0.74, "charge": -0.91, "hydrogen_bonds_accepted": 0, "angle_from_the_leaving_atom": 110}, {"atoms": "Si2–Si3", "group": "SiH₃", "length_ang": 2.342, "bond_order": 0.97, "charge": 0.37, "angle_from_the_leaving_atom": 111}, {"atoms": "Si2–As4", "group": "AsH₂", "length_ang": 2.384, "bond_order": 0.96, "charge": -0.08, "angle_from_the_leaving_atom": 106}], "highest_filled_eV": -8.838, "lowest_empty_eV": 0.883}, "etchant_with_its_waters": {"molecules": "4 H₂O", "highest_filled_eV": -11.552}}, "mechanism": "associative: the centre takes a new group, and the bond breaks afterwards", "lowest_path_found": [{"point": "the reactants' complex", "molecules": "AsSi₂H₇O + 4 H₂O", "free_energy_at_25_C_kJ_per_mol": {"ωB97M-V": 15.9, "PBE0-D3(BJ)": 9.1, "r²SCAN-D4": 10.6, "LC-ωPBE-D3(BJ)": 13.9, "ωB97M-V in C-PCM": 17.2}, "energy_without_thermal_terms_by_ωB97M-V_kJ_per_mol": -30.8, "centre": "Si2", "centre's_charge": 0.8, "centre's_neighbours": [{"atoms": "Si2–H5", "group": "H, which leaves", "length_ang": 1.486, "bond_order": 0.92, "charge": -0.15}, {"atoms": "Si2–O1", "group": "OH", "length_ang": 1.667, "bond_order": 0.75, "charge": -0.9, "hydrogen_bonds_accepted": 1, "angle_from_the_leaving_atom": 106}, {"atoms": "Si2–Si3", "group": "SiH₃", "length_ang": 2.349, "bond_order": 0.95, "charge": 0.35, "angle_from_the_leaving_atom": 112}, {"atoms": "Si2–As4", "group": "AsH₂", "length_ang": 2.388, "bond_order": 0.94, "charge": -0.09, "angle_from_the_leaving_atom": 107}]}, {"point": "saddle 1", "what": "Between the two ends of its descents, Si2–O9 forms, H16 moves from O6 to O8 and H22 moves from O9 to O6.", "unstable_mode_per_cm": "356i", "that_mode_mostly_changes": ["O6–H16", "O8–H16"], "free_energy_at_25_C_kJ_per_mol": {"ωB97M-V": 100.6, "PBE0-D3(BJ)": 88.7, "r²SCAN-D4": 81.9, "LC-ωPBE-D3(BJ)": 96.7, "ωB97M-V in C-PCM": 105.9}, "energy_without_thermal_terms_by_ωB97M-V_kJ_per_mol": 51.0, "centre": "Si2", "centre's_charge": 0.92, "centre's_neighbours": [{"atoms": "Si2–H5", "group": "H, which leaves", "length_ang": 1.56, "bond_order": 0.76, "charge": -0.29}, {"atoms": "Si2–O1", "group": "OH", "length_ang": 1.734, "bond_order": 0.62, "charge": -0.87, "hydrogen_bonds_accepted": 1, "angle_from_the_leaving_atom": 89}, {"atoms": "Si2–Si3", "group": "SiH₃", "length_ang": 2.361, "bond_order": 0.91, "charge": 0.27, "angle_from_the_leaving_atom": 92}, {"atoms": "Si2–As4", "group": "AsH₂", "length_ang": 2.433, "bond_order": 0.87, "charge": -0.18, "angle_from_the_leaving_atom": 84}, {"atoms": "Si2–O9", "group": "OH", "length_ang": 1.816, "bond_order": 0.47, "charge": -0.89, "hydrogen_bonds_accepted": 1, "angle_from_the_leaving_atom": 171}], "other_changing_bonds": [{"atoms": "O6–H16", "length_ang": 1.271, "bond_order": 0.36}, {"atoms": "O6–H22", "length_ang": 1.03, "bond_order": 0.65}, {"atoms": "O8–H16", "length_ang": 1.153, "bond_order": 0.47}, {"atoms": "O9–H22", "length_ang": 1.536, "bond_order": 0.19}]}, {"point": "intermediate 1", "what": "an adduct", "molecules": "AsSi₂H₈O₂⁻ + H₃O⁺ + 2 H₂O", "free_energy_at_25_C_kJ_per_mol": {"ωB97M-V": 98.5, "PBE0-D3(BJ)": 88.7, "r²SCAN-D4": 81.7, "LC-ωPBE-D3(BJ)": 95.1, "ωB97M-V in C-PCM": 101.9}, "energy_without_thermal_terms_by_ωB97M-V_kJ_per_mol": 47.5, "centre": "Si2", "centre's_charge": 0.92, "centre's_neighbours": [{"atoms": "Si2–H5", "group": "H, which leaves", "length_ang": 1.563, "bond_order": 0.74, "charge": -0.3}, {"atoms": "Si2–O1", "group": "OH", "length_ang": 1.741, "bond_order": 0.62, "charge": -0.87, "hydrogen_bonds_accepted": 1, "angle_from_the_leaving_atom": 88}, {"atoms": "Si2–Si3", "group": "SiH₃", "length_ang": 2.359, "bond_order": 0.91, "charge": 0.28, "angle_from_the_leaving_atom": 90}, {"atoms": "Si2–As4", "group": "AsH₂", "length_ang": 2.417, "bond_order": 0.86, "charge": -0.18, "angle_from_the_leaving_atom": 90}, {"atoms": "Si2–O8", "group": "OH", "length_ang": 1.812, "bond_order": 0.47, "charge": -0.9, "hydrogen_bonds_accepted": 1, "angle_from_the_leaving_atom": 176}]}, {"point": "saddle 2", "what": "Between the two ends of its descents, Si2–H5 breaks and H17 moves from O6 to H5.", "unstable_mode_per_cm": "950i", "that_mode_mostly_changes": ["H5–H17", "O6–H17", "Si2–H5"], "free_energy_at_25_C_kJ_per_mol": {"ωB97M-V": 101.5, "PBE0-D3(BJ)": 87.3, "r²SCAN-D4": 77.6, "LC-ωPBE-D3(BJ)": 99.0, "ωB97M-V in C-PCM": 107.4}, "energy_without_thermal_terms_by_ωB97M-V_kJ_per_mol": 61.8, "centre": "Si2", "centre's_charge": 1.07, "centre's_neighbours": [{"atoms": "Si2–H5", "group": "H, which leaves", "length_ang": 1.778, "bond_order": 0.39, "charge": -0.3}, {"atoms": "Si2–O1", "group": "OH", "length_ang": 1.702, "bond_order": 0.67, "charge": -0.87, "hydrogen_bonds_accepted": 1, "angle_from_the_leaving_atom": 84}, {"atoms": "Si2–Si3", "group": "SiH₃", "length_ang": 2.346, "bond_order": 0.9, "charge": 0.31, "angle_from_the_leaving_atom": 79}, {"atoms": "Si2–As4", "group": "AsH₂", "length_ang": 2.397, "bond_order": 0.87, "charge": -0.14, "angle_from_the_leaving_atom": 83}, {"atoms": "Si2–O9", "group": "OH", "length_ang": 1.736, "bond_order": 0.58, "charge": -0.95, "hydrogen_bonds_accepted": 0, "angle_from_the_leaving_atom": 176}], "other_changing_bonds": [{"atoms": "H5–H17", "length_ang": 1.085, "bond_order": 0.32}, {"atoms": "O6–H17", "length_ang": 1.153, "bond_order": 0.49}]}, {"point": "the products' complex", "molecules": "AsSi₂H₇O₂ + H₂ + 3 H₂O", "free_energy_at_25_C_kJ_per_mol": {"ωB97M-V": -67.7, "PBE0-D3(BJ)": -62.9, "r²SCAN-D4": -72.3, "LC-ωPBE-D3(BJ)": -66.0, "ωB97M-V in C-PCM": -68.2}, "energy_without_thermal_terms_by_ωB97M-V_kJ_per_mol": -88.2, "centre": "Si2", "centre's_charge": 1.17, "centre's_neighbours": [{"atoms": "Si2–H5", "group": "H₂, which leaves", "length_ang": 4.688, "bond_order": 0, "charge": 0.01}, {"atoms": "Si2–O1", "group": "OH", "length_ang": 1.649, "bond_order": 0.78, "charge": -0.94, "hydrogen_bonds_accepted": 0}, {"atoms": "Si2–Si3", "group": "SiH₃", "length_ang": 2.344, "bond_order": 0.94, "charge": 0.34}, {"atoms": "Si2–As4", "group": "AsH₂", "length_ang": 2.389, "bond_order": 0.88, "charge": -0.14}, {"atoms": "Si2–O9", "group": "OH", "length_ang": 1.65, "bond_order": 0.77, "charge": -0.93, "hydrogen_bonds_accepted": 0}], "imaginary_modes_counted_as_real_per_cm": ["21i"]}], "barrier": {"at_25_C_kJ_per_mol": {"ωB97M-V": 101.5, "PBE0-D3(BJ)": 88.7, "r²SCAN-D4": 81.9, "LC-ωPBE-D3(BJ)": 99.0, "ωB97M-V in C-PCM": 107.4}, "range_over_the_methods_kJ_per_mol": 25.5, "that_range_as_percent_of_ωB97M-V's_barrier": 25, "by_ωB97M-V_it_runs": "from the separate reactants to saddle 2", "its_parts_by_ωB97M-V_kJ_per_mol": {"energy_in_a_vacuum": 62.3, "the_continuum": -0.5, "zero_point_energy": -6.5, "thermal_enthalpy": -2.0, "minus_T_times_entropy": 48.2}, "the_same_rise_by_the_structures'_B3LYP-D4_kJ_per_mol": 107.3}, "rates": [{"celsius": 25, "barrier_by_ωB97M-V_kJ_per_mol": 101.5, "log10_of_the_rate_per_second_in_pure_water": {"ωB97M-V": -5.0, "PBE0-D3(BJ)": -2.7, "r²SCAN-D4": -1.6, "LC-ωPBE-D3(BJ)": -4.6, "ωB97M-V in C-PCM": -6.0}}, {"celsius": 80, "barrier_by_ωB97M-V_kJ_per_mol": 111.1, "log10_of_the_rate_per_second_in_pure_water": {"ωB97M-V": -3.6, "PBE0-D3(BJ)": -1.8, "r²SCAN-D4": -0.8, "LC-ωPBE-D3(BJ)": -3.2, "ωB97M-V in C-PCM": -4.4}}, {"celsius": 160, "barrier_by_ωB97M-V_kJ_per_mol": 126.6, "log10_of_the_rate_per_second_in_pure_water": {"ωB97M-V": -2.3, "PBE0-D3(BJ)": -0.9, "r²SCAN-D4": -0.1, "LC-ωPBE-D3(BJ)": -1.8, "ωB97M-V in C-PCM": -3.0}}], "another_path": {"mechanism": "associative: the centre takes a new group, and the bond breaks afterwards", "points": ["the reactants' complex", {"point": "saddle 3", "what": "Between the two ends of its descents, Si2–O9 forms, H10 moves from O8 to O1 and H20 moves from O9 to O8.", "unstable_mode_per_cm": "430i", "that_mode_mostly_changes": ["O1–H10", "O9–H20", "O8–H10"], "free_energy_at_25_C_kJ_per_mol": {"ωB97M-V": 110.4, "PBE0-D3(BJ)": 101.4, "r²SCAN-D4": 92.8, "LC-ωPBE-D3(BJ)": 107.0, "ωB97M-V in C-PCM": 111.4}, "energy_without_thermal_terms_by_ωB97M-V_kJ_per_mol": 67.1, "centre": "Si2", "centre's_charge": 0.92, "centre's_neighbours": [{"atoms": "Si2–H5", "group": "H, which leaves", "length_ang": 1.564, "bond_order": 0.72, "charge": -0.29}, {"atoms": "Si2–O1", "group": "OH", "length_ang": 1.737, "bond_order": 0.62, "charge": -0.82, "hydrogen_bonds_accepted": 1, "angle_from_the_leaving_atom": 89}, {"atoms": "Si2–Si3", "group": "SiH₃", "length_ang": 2.353, "bond_order": 0.91, "charge": 0.31, "angle_from_the_leaving_atom": 90}, {"atoms": "Si2–As4", "group": "AsH₂", "length_ang": 2.407, "bond_order": 0.88, "charge": -0.16, "angle_from_the_leaving_atom": 90}, {"atoms": "Si2–O9", "group": "OH", "length_ang": 1.847, "bond_order": 0.44, "charge": -0.88, "hydrogen_bonds_accepted": 1, "angle_from_the_leaving_atom": 173}], "other_changing_bonds": [{"atoms": "O1–H10", "length_ang": 1.358, "bond_order": 0.3}, {"atoms": "O8–H10", "length_ang": 1.103, "bond_order": 0.53}, {"atoms": "O8–H20", "length_ang": 1.06, "bond_order": 0.59}, {"atoms": "O9–H20", "length_ang": 1.455, "bond_order": 0.23}]}, {"point": "intermediate 2", "what": "an adduct", "molecules": "AsSi₂H₉O₂ + 3 H₂O", "free_energy_at_25_C_kJ_per_mol": {"ωB97M-V": 90.0, "PBE0-D3(BJ)": 85.7, "r²SCAN-D4": 80.5, "LC-ωPBE-D3(BJ)": 89.8, "ωB97M-V in C-PCM": 90.7}, "energy_without_thermal_terms_by_ωB97M-V_kJ_per_mol": 40.3, "centre": "Si2", "centre's_charge": 0.92, "centre's_neighbours": [{"atoms": "Si2–H5", "group": "H, which leaves", "length_ang": 1.549, "bond_order": 0.74, "charge": -0.27}, {"atoms": "Si2–O1", "group": "OH₂", "length_ang": 1.823, "bond_order": 0.5, "charge": -0.7, "hydrogen_bonds_accepted": 0, "angle_from_the_leaving_atom": 83}, {"atoms": "Si2–Si3", "group": "SiH₃", "length_ang": 2.355, "bond_order": 0.92, "charge": 0.31, "angle_from_the_leaving_atom": 91}, {"atoms": "Si2–As4", "group": "AsH₂", "length_ang": 2.404, "bond_order": 0.89, "charge": -0.15, "angle_from_the_leaving_atom": 90}, {"atoms": "Si2–O9", "group": "OH", "length_ang": 1.773, "bond_order": 0.52, "charge": -0.93, "hydrogen_bonds_accepted": 1, "angle_from_the_leaving_atom": 166}]}, {"point": "saddle 4", "what": "Between the two ends of its descents, Si2–H5 breaks, H18 moves from O7 to O6, H21 moves from O6 to O8, H22 moves from O8 to O9 and H23 moves from O9 to H5.", "unstable_mode_per_cm": "477i", "that_mode_mostly_changes": ["H5–H23", "O9–H23", "Si2–H5"], "free_energy_at_25_C_kJ_per_mol": {"ωB97M-V": 109.4, "PBE0-D3(BJ)": 97.4, "r²SCAN-D4": 87.1, "LC-ωPBE-D3(BJ)": 106.7, "ωB97M-V in C-PCM": 118.2}, "energy_without_thermal_terms_by_ωB97M-V_kJ_per_mol": 69.4, "centre": "Si2", "centre's_charge": 1.04, "centre's_neighbours": [{"atoms": "Si2–H5", "group": "H, which leaves", "length_ang": 1.7, "bond_order": 0.45, "charge": -0.31}, {"atoms": "Si2–O1", "group": "OH", "length_ang": 1.744, "bond_order": 0.59, "charge": -0.95, "hydrogen_bonds_accepted": 0, "angle_from_the_leaving_atom": 176}, {"atoms": "Si2–Si3", "group": "SiH₃", "length_ang": 2.345, "bond_order": 0.9, "charge": 0.31, "angle_from_the_leaving_atom": 80}, {"atoms": "Si2–As4", "group": "AsH₂", "length_ang": 2.405, "bond_order": 0.88, "charge": -0.16, "angle_from_the_leaving_atom": 86}, {"atoms": "Si2–O7", "group": "OH", "length_ang": 1.715, "bond_order": 0.65, "charge": -0.87, "hydrogen_bonds_accepted": 1, "angle_from_the_leaving_atom": 84}], "other_changing_bonds": [{"atoms": "H5–H23", "length_ang": 1.127, "bond_order": 0.26}, {"atoms": "O8–H22", "length_ang": 1.471, "bond_order": 0.22}, {"atoms": "O9–H22", "length_ang": 1.05, "bond_order": 0.61}, {"atoms": "O9–H23", "length_ang": 1.115, "bond_order": 0.54}]}, "the products' complex"], "barrier_at_25_C_kJ_per_mol": {"ωB97M-V": 110.4, "PBE0-D3(BJ)": 101.4, "r²SCAN-D4": 92.8, "LC-ωPBE-D3(BJ)": 107.0, "ωB97M-V in C-PCM": 118.2}}, "net_reaction": {"about": "That bond's reaction with the neutral reagent, between separate molecules in the continuum with no explicit water, each at 1 mol/L but for water, which is pure. Against eight measured equilibria, ωB97M-V's net reactions are 28 kJ/mol (109%) too favourable for the four in which HF replaces a borate's OH, and 6 (47%) off on average for the rest.", "smiles": "O + O[SiH]([SiH3])[AsH2] >> O[Si](O)([SiH3])[AsH2] + [H][H]", "free_energy_at_25_C_kJ_per_mol": {"ωB97M-V": -78.6, "PBE0-D3(BJ)": -70.4, "r²SCAN-D4": -83.0, "LC-ωPBE-D3(BJ)": -74.6, "CCSD(T)": -76.4, "ωB97M-V in C-PCM": -86.3}, "energy_without_thermal_terms_by_ωB97M-V_kJ_per_mol": -66.0}, "other_saddles_or_held_points": {"about": "These are the structures' own B3LYP-D4 energies, with no thermal terms, above the reactants' complex. None is on the paths above.", "list": [{"between": ["the reactants' complex", "a side reaction's product"], "is_a_saddle": true, "energy_kJ_per_mol": 86.4, "changing_bonds_ang": ["Si–As 3.61"]}]}, "starts_in_the_search": 9350, "series": ["Si(SiH₃)(OH)R–H, in which what changes is the group R on the centre", "Si(AsH₂)(SiH₃)(OH)–H with each etchant"], "structures_ang": {"the separate cluster": ["O 1.870 1.050 0.002", "Si 0.377 0.521 -0.535", "Si -0.984 0.382 1.365", "As 0.596 -1.559 -1.680", "H 2.586 1.131 -0.648", "H -0.181 1.488 -1.523", "H -1.106 1.683 2.079", "H -0.428 -0.624 2.308", "H -2.342 -0.058 0.949", "H -0.911 -1.631 -1.917", "H 0.523 -2.383 -0.398"], "the reactants' complex": ["O 0.724 0.461 -1.217", "Si -0.803 -0.077 -1.615", "Si -2.256 1.735 -1.964", "As -1.645 -1.532 0.082", "H -0.634 -0.887 -2.849", "O 2.704 -1.344 -0.596", "O 1.460 -2.214 1.690", "O 0.902 0.166 2.922", "O 0.826 2.002 0.930", "H 0.780 1.072 -0.422", "H -2.358 2.526 -0.707", "H -3.613 1.235 -2.313", "H -1.794 2.645 -3.048", "H -2.196 -0.389 0.927", "H -2.959 -1.738 -0.666", "H 2.759 -2.009 -1.299", "H 2.019 -0.702 -0.903", "H 0.575 -2.479 1.386", "H 1.933 -1.959 0.859", "H 1.598 0.334 3.574", "H 1.137 -0.705 2.508", "H -0.002 2.496 1.027", "H 0.842 1.365 1.694"], "saddle 1": ["O 1.477 0.631 -0.929", "Si 0.981 0.937 0.704", "Si 0.213 -0.880 2.001", "As 1.112 2.919 2.110", "H 2.456 0.709 1.159", "O -2.427 -0.360 -0.610", "O 0.421 -0.903 -2.839", "O -1.259 -2.277 -1.514", "O -0.629 1.371 -0.014", "H 2.415 0.390 -0.950", "H -1.210 -0.807 2.453", "H 1.038 -1.053 3.234", "H 0.321 -2.175 1.255", "H 2.088 3.639 1.184", "H -0.083 3.750 1.641", "H -1.841 -1.402 -1.038", "H -2.914 -0.559 0.206", "H 0.814 -0.304 -2.140", "H 1.171 -1.379 -3.228", "H -0.800 -2.758 -0.803", "H -0.530 -1.809 -2.076", "H -1.706 0.333 -0.364", "H -1.107 1.988 0.558"], "intermediate 1": ["O 0.388 0.806 1.837", "Si -0.198 1.475 0.341", "Si 0.573 0.862 -1.802", "As -1.872 3.216 0.428", "H 0.932 2.551 0.432", "O 1.147 -1.723 2.095", "O -1.267 -2.169 -0.745", "O -1.454 0.169 0.347", "O 1.057 -2.763 -0.180", "H 1.104 1.348 2.200", "H 1.013 2.088 -2.533", "H 1.782 -0.021 -1.727", "H -0.380 0.149 -2.707", "H -2.778 2.722 -0.695", "H -1.127 4.203 -0.463", "H 2.030 -1.703 2.496", "H -1.370 -1.236 -0.348", "H -1.449 -2.087 -1.694", "H 1.675 -2.309 -0.780", "H -1.878 0.034 1.209", "H 0.860 -0.765 2.012", "H 1.162 -2.325 0.774", "H 0.050 -2.523 -0.498"], "saddle 2": ["O -0.681 1.535 -0.356", "Si -1.134 -0.073 -0.682", "Si -2.831 -1.035 0.623", "As 0.524 -1.505 -1.653", "H -0.243 -0.435 0.813", "O 1.747 0.151 1.647", "O 1.196 2.663 1.225", "O 3.495 -0.584 -0.189", "O -1.975 0.398 -2.126", "H -1.018 2.153 -1.024", "H -3.136 -0.165 1.797", "H -2.356 -2.340 1.165", "H -4.131 -1.293 -0.066", "H -0.306 -2.096 -2.788", "H 0.266 -2.663 -0.701", "H 1.662 1.158 1.591", "H 0.733 -0.185 1.214", "H 0.779 3.118 1.972", "H 0.448 2.344 0.654", "H 3.989 0.168 -0.553", "H 2.891 -0.859 -0.910", "H 2.445 -0.114 0.966", "H -2.363 -0.340 -2.619"], "the products' complex": ["O -1.435 -1.550 -0.616", "Si -1.051 -0.628 0.696", "Si -2.666 -1.062 2.338", "As -0.973 1.657 0.004", "H 2.353 2.341 1.952", "O 1.576 0.910 -2.170", "O -0.095 -1.164 -2.918", "O 2.654 -0.501 -0.055", "O 0.412 -1.022 1.350", "H -0.938 -1.415 -1.469", "H -2.384 -0.251 3.553", "H -4.015 -0.689 1.836", "H -2.698 -2.498 2.735", "H -2.480 1.760 -0.193", "H -1.011 2.207 1.423", "H 2.078 1.458 -2.794", "H 0.947 1.515 -1.730", "H 1.876 2.005 1.464", "H 0.553 -0.442 -2.742", "H 3.238 0.081 0.456", "H 2.368 0.042 -0.827", "H 0.445 -1.939 -3.137", "H 1.244 -0.814 0.843"], "saddle 3": ["O -0.057 1.249 0.034", "Si -0.498 -0.426 -0.106", "Si -2.418 -1.301 0.936", "As 0.917 -1.912 -1.364", "H 0.345 -0.726 1.175", "O 2.902 -0.665 1.620", "O 1.965 1.947 1.704", "O -0.570 2.373 -2.037", "O -1.407 0.130 -1.615", "H -0.235 2.074 -1.029", "H -3.043 -0.304 1.859", "H -2.052 -2.475 1.782", "H -3.506 -1.751 0.017", "H -0.149 -2.541 -2.257", "H 0.868 -3.033 -0.333", "H 2.473 1.102 1.695", "H 1.955 -0.866 1.447", "H 2.539 2.597 1.271", "H 0.657 1.490 0.681", "H -1.068 1.443 -2.141", "H -1.244 3.069 -1.945", "H 3.347 -0.886 0.787", "H -1.722 -0.589 -2.182"], "intermediate 2": ["O -0.052 1.258 0.075", "Si -0.514 -0.492 -0.145", "Si -2.443 -1.362 0.888", "As 0.964 -2.002 -1.291", "H 0.303 -0.679 1.158", "O 2.888 -0.655 1.693", "O 1.991 1.926 1.489", "O -0.670 2.664 -2.066", "O -1.298 0.114 -1.614", "H -0.220 1.931 -0.653", "H -3.099 -0.342 1.763", "H -2.081 -2.505 1.776", "H -3.502 -1.848 -0.047", "H -0.075 -2.688 -2.173", "H 0.908 -3.069 -0.204", "H 2.486 1.073 1.572", "H 1.952 -0.896 1.528", "H 2.576 2.521 0.992", "H 0.750 1.531 0.650", "H -1.095 1.785 -2.219", "H -1.402 3.289 -1.944", "H 3.356 -0.968 0.903", "H -1.722 -0.587 -2.130"], "saddle 4": ["O 0.868 -2.924 -0.539", "Si 0.086 -1.369 -0.424", "Si -1.686 -2.061 0.947", "As -0.204 -0.948 -2.774", "H -0.692 0.125 -0.194", "O 1.329 1.302 2.227", "O 1.427 -0.561 0.277", "O 0.969 3.395 0.604", "O -0.438 2.167 -1.085", "H 1.626 -2.979 -1.142", "H -1.577 -1.400 2.283", "H -2.967 -1.587 0.349", "H -1.838 -3.524 1.207", "H -1.661 -0.524 -2.652", "H -0.545 -2.370 -3.206", "H 0.553 1.121 2.779", "H 0.070 2.053 -1.910", "H 1.330 0.585 1.539", "H 2.177 -1.155 0.438", "H 0.473 4.104 1.045", "H 1.104 2.683 1.293", "H 0.151 2.719 -0.415", "H -0.554 1.148 -0.647"]}, "run_times": ["search by a learned potential (OrbMol-v2) plus a model of solvation, 4 runs (11 to 23 atoms): 32 to 1,368 s each on 16 vCPUs (AMD EPYC).", "convergence of saddles, with the descents to their ends, by B3LYP-D4 in C-PCM water, in PySCF, 10 runs (23 atoms): 150 to 1,299 s each on 8 vCPUs (AMD EPYC, Intel Xeon).", "relaxation of the lowest candidates by B3LYP-D4 in C-PCM water, in PySCF, 4 runs (23 atoms): 324 to 661 s each on 8 vCPUs (AMD EPYC, Intel Xeon).", "vibrations by B3LYP-D4 in C-PCM water, in PySCF, 8 runs (23 atoms): 409 to 878 s each on 16 vCPUs (AMD EPYC, Intel Xeon).", "relaxation of the lowest candidates by B3LYP-D4 in C-PCM water, in PySCF, 5 runs (2 to 12 atoms): 12 to 147 s each on 4 vCPUs (AMD EPYC).", "vibrations by B3LYP-D4 in C-PCM water, in PySCF, 5 runs (2 to 12 atoms): 4 to 235 s each on 4 vCPUs (AMD EPYC, Intel Xeon).", "search by a learned potential (OrbMol-v2) plus a model of solvation, 2 runs (2 to 3 atoms): 10 to 13 s each on 4 vCPUs (AMD EPYC).", "def2-TZVPD single points in PySCF, in four functionals in SMD water, and in ωB97M-V also in C-PCM and a vacuum, 13 runs (2 to 23 atoms): 5 to 628 s each on 4 vCPUs (AMD EPYC)."]}